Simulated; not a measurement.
{"formula": "SrMg3SiN4", "space_group": "I4_1/a", "property": "large polarons", "method": {"name": "r²SCAN, by Fröhlich's model and Feynman's solution of it, from the band masses, the Born charges and the vibrations at Γ", "program": "dft", "known_error": "In our tests on six simple semiconductors and halides, the electrons' coupling lay within 20% of the value that follows from measurements in five (listed by Devreese, arXiv:cond-mat/0004497) and was half of it in CuCl (whose measured phonon we took from memory), and holes, edges of d or f bands and compounds of Pb, Bi or Po weren't tested."}, "notes": ["Masses are in electron masses, at the polar phonons' energy from each band edge, and α is the Fröhlich coupling. The model leaves out short-range forces, which can trap a carrier whatever its α.", "Here k is in the reciprocal vectors of the cell that is given.", "The remaining notes are on the crystal's structure and ground state.", "The gap in r²SCAN is typically 20 to 30% too narrow, by our tests."], "caution": "Some of these results are doubtful; see the notes after them.", "values": {"electron_frohlich_coupling": 1.6, "electron_polaron_binding_meV": 83, "electron_polaron_mass_m_e": 0.45, "hole_frohlich_coupling": 4.57, "hole_polaron_binding_meV": 251, "hole_polaron_mass_m_e": 9.1, "mean_longitudinal_polar_phonon_meV": 51}, "structure": {"origin_choice": 2, "cell": {"a": 11.519, "c": 13.543}, "sites": [["Sr", "16f", 0.2393, 0.0113, 0.3248], ["Mg", "16f", 0.0032, 0.3898, 0.8204], ["Mg", "16f", 0.0213, 0.4104, 0.5604], ["Mg", "16f", 0.0264, 0.4044, 0.0621], ["Si", "16f", 0.0358, 0.427, 0.3064], ["N", "16f", 0.0436, 0.096, 0.4171], ["N", "16f", 0.0531, 0.0767, 0.2001], ["N", "16f", 0.0804, 0.0749, 0.6856], ["N", "16f", 0.0934, 0.086, 0.9485]], "relaxed_in": "r²SCAN", "starting_structure": "a measured one from the Crystallography Open Database"}, "ground_state": {"method": "r²SCAN", "program": "dft", "energy_above_hull_meV_per_atom": 0, "magnetic_order": "none"}, "notes_on_the_results": {"notes": ["ε∞ is 4.66 and ε₀ is 17.0, and 1/ε∞ − 1/ε₀, as a mean over directions, is 0.156. The longitudinal polar modes that screen most lie between 16 and 107 meV. One mean stands for them only roughly.", "Electrons, at Γ: the conductivity mass is 0.33, and α uses ⟨√m⟩² = 0.33. Summed over the polar modes, α is 1.60, and with a mean phonon of 51 meV the length √(ħ/2mω) is 14.9 Å. The polaron is bound by 83.1 meV, and its mass is 0.45.", "Holes, at a point near k = (0, 0, 0.83): the conductivity mass is 2.7, and α uses ⟨√m⟩² = 2.8. Summed over the polar modes, α is 4.57, and with a mean phonon of 51 meV the length √(ħ/2mω) is 5.2 Å. The polaron is bound by 251 meV, and its mass is 9.1. So heavy a carrier, with so short a length, may really be a small polaron, which this model doesn't describe."]}, "run_times": {"this_property": ["r²SCAN DFPT Γ-point phonons, permittivity and Born charges with their ground state (72 atoms, 16 k-points, further k-points of its own for the field's response): 5.7 min on 16 vCPUs (AMD EPYC).", "r²SCAN single point with band energies, 3 runs (72 atoms, 16 k-points): from 13 s (bands at 1 k-point) to 2.4 min (bands at 99 k-points) on 16 vCPUs (Intel Xeon), summing to 3.6 min.", "Together these used 2.5 vCPU-hours."]}}